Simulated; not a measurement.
{"formula": "LaCu2O4", "space_group": "I4_1/a", "property": "effective masses", "method": {"name": "r²SCAN without spin–orbit coupling or phonons, as the bare bands' conductivity masses, averaged over each edge's carriers at 300 K", "program": "The DFT code and BoltzTraP2 26.3.1"}, "notes": ["A carrier's mass is the harmonic mean over directions.", "The distance to the next band is the least at one k-point, among the states within 0.1 eV of the edge.", "The masses are averaged over magnetic domains.", "The moments are held in their order, which a real crystal may have lost at 300 K. Another order, even of nearly the same energy, can halve or double a heavy mass.", "The remaining notes are on the crystal's structure and ground state.", "r²SCAN can choose the wrong magnetic order, or give one to a crystal that really has none."], "caution": "Some of these results are doubtful; see the notes after them.", "values": {"electron_mass_mₑ": 1.4, "electron_masses_by_direction_mₑ": {"in the ab plane": 1.8, "along c": 1.0}, "electron_density_of_states_mass_mₑ": 2.0, "effective_density_of_conduction_states_at_300_K_per_cm3": 7.1e+19, "distance_to_the_next_conduction_band_of_its_spin_eV": 0.2, "hole_mass_mₑ": 14, "hole_masses_by_direction_mₑ": {"in the ab plane": 30, "along c": 6.7}, "hole_density_of_states_mass_mₑ": 15, "effective_density_of_valence_states_at_300_K_per_cm3": 1.4e+21, "distance_to_the_next_valence_band_of_its_spin_eV": 0.07}, "structure": {"origin_choice": 2, "cell": {"a": 5.88, "c": 9.743}, "sites": [["La", "4a", 0, 0.25, 0.125], ["Cu", "8d", 0, 0, 0.5], ["O", "16f", 0.1429, 0.0249, 0.3261]], "relaxed_in": "r²SCAN", "starting_structure": "a calculated one from the Alexandria database"}, "ground_state": {"method": "r²SCAN", "program": "dft", "energy_above_hull_meV_per_atom": 0, "magnetic_order": "antiferromagnetic"}, "notes_on_the_results": {"notes": ["The gap of these bands, 0.41 eV, is well under HSE06's, 1.77, but HSE06 can overstate the gaps of such compounds, so either may be the nearer.", "The real crystal may be a metal, without these band edges.", "The magnetic cell is twice as large as the crystal's primitive cell. That folds the bands, so the next band can be the same one, brought from another wavevector.", "The remaining notes are on the crystal's structure and ground state.", "In its magnetic order, a distortion strains the crystal by up to 1.5% and shifts atoms by up to 0.05 Å, which is averaged out in the structure that is given.", "Without a U, the gap in r²SCAN of a compound with moments on an open d shell can be several times too narrow."], "on_the_method": {"known_error": "We have no test on magnets or on bands as narrow as its holes', whose masses depend strongly on the functional, and whose real carriers often hop as small polarons."}}, "run_times": {"this_property": ["r²SCAN single point with band energies, 6 runs (28 atoms, 288 k-points, spin-polarised): from 68 s (bands at 1 k-point) to 4.6 min (bands at 320 k-points) on 16 vCPUs (AMD EPYC), summing to 19 min.", "BoltzTraP2, band interpolation and Boltzmann transport (28 atoms, 10 bands, 484 irreducible k-points): 7 s on 4 vCPUs (AMD EPYC).", "Together these used 5.2 vCPU-hours."]}}